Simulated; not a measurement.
{"formula": "YSc5", "space_group": "P-62m", "property": "a calculation that gave no result", "of": {"calculation": "magnetocrystalline anisotropy", "settings": {"functional": "r2SCAN", "self-consistent": false}}, "method": {"name": "magnetocrystalline anisotropy, for the crystal as relaxed in r²SCAN", "program": "dft"}, "notes": ["The remaining notes are on the crystal's structure and ground state.", "r²SCAN can give a metal moments that are too large, or that the real one lacks, and can choose the wrong order."], "structure": {"cell": {"a": 5.807, "c": 5.413}, "sites": [["Y", "1a", 0, 0, 0], ["Sc", "2c", "1/3", "2/3", 0], ["Sc", "3g", 0.3465, 0, 0.5]], "relaxed_in": "r²SCAN", "starting_structure": "a calculated one from the Alexandria database"}, "ground_state": {"method": "r²SCAN", "program": "dft", "energy_above_hull_meV_per_atom": 22, "magnetic_order": "ferromagnetic"}, "notes_on_the_results": {"notes": ["The anisotropy is not settled, since the spins' response to spin–orbit coupling could not be solved."]}, "run_times": {"this_calculation": ["r²SCAN single point with force-theorem magnetic anisotropy, stopped by an error (6 atoms, 7×7×7 k-mesh, spin-polarised): 36 s on 16 vCPUs (Intel Xeon)."]}}